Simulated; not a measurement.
{"formula": "MgNi4O8", "space_group": "R-3m", "property": "phonon spectrum", "method": {"name": "harmonic phonons by finite displacements in r²SCAN+U", "program": "The DFT code for the forces and phonopy 4.13 for the interpolation, with our own scripts for the force constants and sums", "known_error": "In our tests of r²SCAN on magnetic insulators, mostly with a U, the highest optical frequency at Γ, without any longitudinal shift, was typically 1% from the measured one and at worst 35% (17 crystals), and the entropy, which lacks the spins' part, up to 22% too low (4)."}, "notes": ["The force constants are from frozen waves at 6 distinct wavevectors, on a superlattice that is at least 11 Å across.", "Its magnetic state has less symmetry than its space group, as has any distortion that comes with it, which can split modes, and where it makes two kinds of one named point, the softer is listed.", "The LO–TO splitting is from Born charges and ε∞ found by perturbation theory with PBEsol+U, on the crystal as relaxed in PBEsol+U, with a U of 6.2 eV on Ni, so the longitudinal modes and the highest frequency are less sure than the rest.", "The optical frequencies at Γ are without the shift of the longitudinal modes.", "The sums over the modes are given whether or not the crystal survives to each temperature, and leave out anharmonicity, thermal expansion and the spins' part.", "An instability between the calculated wavevectors could be missed, as could a weak one to a uniform strain.", "The Debye temperature is that of a Debye spectrum with the same mean frequency, and can lie far from the usual one, which rests on the sound waves.", "The dispersion's lines are in the reciprocal axes of the conventional cell, and run from Γ up to the wave that doubles the primitive cell. A point with * is interpolated, which is least sure for the lowest branches, and can make a real mode imaginary. At ζ = 0 the longitudinal modes have their shift for that direction. The moments make some equivalent directions unlike. Each line is only one of those, and its indices don't say which.", "Wavevectors q are in the reciprocal axes of the conventional cell.", "The remaining notes are on the crystal's structure and ground state.", "In our tests on oxides of divalent Mn or Ni, the gap in r²SCAN with a U was mostly too narrow, by up to 1.8 eV.", "r²SCAN+U can choose the wrong magnetic order, or give one to a crystal that really has none."], "structure": {"cell": {"a": 5.65, "c": 14.648}, "sites": [["Mg", "3a", 0, 0, 0], ["Ni", "3b", 0, 0, 0.5], ["Ni", "9d", 0.5, 0, 0.5], ["O", "6c", 0, 0, 0.2312], ["O", "18h", 0.154, 0.846, 0.098]], "relaxed_in": "r²SCAN+U (U = 2.4 eV on Ni)", "starting_structure": "a calculated one from the Materials Project"}, "values": {"has_imaginary_modes": false, "highest_frequency_cm-1": 683, "optical_frequencies_at_gamma_cm-1": [182, 209, 209, 262, 268, 268, 313, 313, 364, 395, 395, 424, 424, 454, 469, 469, 472, 498, 514, 514, 535, 535, 549, 549, 555, 568, 568, 583, 583, 595, 595, 612, 630, 638, 638, 661], "highest_longitudinal_frequency_at_gamma_cm-1": 675, "frequencies_at_zone_boundary_cm-1": {"q = (0, 0, 3/2)": [67, 67, 121, 186, 250, 250, 252, 253, 259, 293, 293, 394, 395, 400, 443, 452, 452, 466, 472, 472, 502, 521, 521, 532, 532, 547, 549, 549, 558, 558, 578, 578, 601, 604, 611, 628, 628, 638, 683], "q = (0, 1/2, 1)": [89, 160, 166, 166, 195, 248, 255, 262, 270, 271, 318, 319, 321, 399, 407, 466, 470, 487, 514, 517, 530, 534, 536, 538, 538, 542, 545, 575, 576, 576, 577, 586, 593, 604, 605, 608, 623, 630, 653], "q = (1/2, 0, 1/2)": [113, 143, 153, 186, 196, 203, 237, 266, 276, 305, 307, 316, 324, 362, 432, 452, 485, 488, 512, 520, 523, 530, 534, 536, 540, 543, 553, 567, 573, 576, 590, 592, 594, 596, 604, 606, 615, 646, 671]}, "dispersion_cm-1": {"(ζ, 0, 0)": {"ζ = 0": [0, 0, 0, 182, 209, 212, 262, 268, 269, 313, 315, 364, 395, 399, 424, 424, 454, 469, 469, 472, 498, 514, 514, 535, 541, 549, 555, 566, 568, 583, 583, 595, 595, 612, 614, 630, 638, 661, 664], "ζ = 3/4*": [94, 103, 150, 176, 215, 228, 233, 263, 277, 284, 303, 362, 364, 378, 432, 449, 466, 478, 492, 498, 516, 524, 530, 531, 542, 544, 549, 563, 563, 578, 583, 583, 601, 605, 613, 617, 618, 646, 666], "ζ = 3/2": [89, 160, 166, 166, 195, 248, 255, 262, 270, 271, 318, 319, 321, 399, 407, 466, 470, 487, 514, 517, 530, 534, 536, 538, 538, 542, 545, 575, 576, 576, 577, 586, 593, 604, 605, 608, 623, 630, 653]}, "(ζ, ζ, 0)": {"ζ = 0": [0, 0, 0, 182, 209, 212, 262, 268, 269, 313, 315, 364, 395, 399, 424, 424, 454, 469, 469, 472, 498, 514, 514, 535, 541, 549, 555, 566, 568, 583, 583, 595, 595, 612, 614, 630, 638, 661, 664], "ζ = 1/3*": [114, 146, 161, 195, 197, 229, 245, 266, 271, 281, 287, 303, 358, 372, 406, 464, 491, 494, 516, 517, 517, 529, 530, 532, 540, 557, 564, 568, 570, 577, 581, 594, 597, 597, 609, 613, 618, 631, 648], "ζ = 1/2": [89, 160, 166, 166, 195, 248, 255, 262, 270, 271, 318, 319, 321, 399, 407, 466, 470, 487, 514, 517, 530, 534, 536, 538, 538, 542, 545, 575, 576, 576, 577, 586, 593, 604, 605, 608, 623, 630, 653]}, "(0, 0, ζ)": {"ζ = 0": [0, 0, 0, 183, 209, 209, 262, 268, 268, 313, 313, 389, 395, 395, 424, 424, 454, 469, 469, 495, 498, 514, 514, 535, 535, 549, 549, 555, 568, 568, 583, 583, 595, 605, 613, 630, 638, 638, 675], "ζ = 3/4*": [48, 48, 84, 185, 222, 223, 260, 266, 266, 304, 304, 393, 395, 395, 438, 438, 452, 470, 470, 477, 500, 516, 516, 534, 534, 550, 550, 551, 562, 562, 581, 581, 597, 605, 612, 633, 633, 634, 679], "ζ = 3/2": [67, 67, 121, 186, 250, 250, 252, 253, 259, 293, 293, 394, 395, 400, 443, 452, 452, 466, 472, 472, 502, 521, 521, 532, 532, 547, 549, 549, 558, 558, 578, 578, 601, 604, 611, 628, 628, 638, 683]}}, "density_of_states": {"bin_width_cm-1": 40, "percent_of_modes": [0, 1, 3, 3, 5, 5, 6, 7, 3, 4, 3, 6, 8, 17, 15, 11, 4, 0]}, "mean_frequency_cm-1": 442, "mean_frequency_by_element_cm-1": {"Mg": 315, "Ni": 342, "O": 508}, "debye_temperature_of_the_mean_frequency_K": 847, "widest_gap_cm-1": 0, "zero_point_energy_meV_per_atom": 82.2, "vibrational_free_energy_meV_per_atom": {"50 K": 82, "100 K": 81, "200 K": 77, "298 K": 66, "600 K": 1, "1000 K": -139}, "vibrational_entropy_J_per_K_mol_atoms": {"50 K": 0.4, "100 K": 2.1, "200 K": 7.4, "298 K": 13.2, "600 K": 27.3, "1000 K": 39.3}, "isochoric_heat_capacity_J_per_K_mol_atoms": {"50 K": 1.1, "100 K": 4.2, "200 K": 11.9, "298 K": 17.0, "600 K": 22.5, "1000 K": 24.0}, "isochoric_specific_heat_at_298_K_J_per_g_K": 0.572, "mean_on_site_force_constant_N_per_m": {"Mg": 158, "Ni": 506, "O": 258}, "rms_displacement_along_one_axis_at_298_K_Å": {"Mg": 0.075, "Ni": 0.058, "O": 0.069}, "rms_displacement_along_one_axis_at_0_K_Å": {"Mg": 0.05, "Ni": 0.034, "O": 0.05}, "rms_displacement_by_axis_at_298_K_Å": {"Mg": {"c": 0.066, "perpendicular to c": 0.08}, "Ni": {"c": 0.071, "perpendicular to c": 0.051}, "O": {"c": 0.075, "perpendicular to c": 0.065}}}, "ground_state": {"method": "r²SCAN+U", "program": "dft", "energy_above_hull_meV_per_atom": 55, "magnetic_order": "antiferromagnetic"}, "notes_on_the_results": {"notes": ["The zone's boundary is listed only where a wave doubles the cell. The softest mode there has 66% of its kinetic energy on Ni and 34% on O, and moves the atoms mostly perpendicular to c.", "The spectrum has no gap wider than 6 cm⁻¹.", "The forces are those of its calculated antiferromagnetic order at 0 K."]}, "run_times": {"this_property": ["r²SCAN+U single point, 78 runs (spin-polarised): from 50 s (26 atoms, 192 k-points) to 11 min (52 atoms, 96 k-points) on 16 vCPUs, summing to 3.6 h.", "r²SCAN+U single point, 36 runs (spin-polarised): from 5 s (26 atoms, 192 k-points) to 8 s (52 atoms, 96 k-points) on one H100 GPU, summing to 4.1 min.", "PBEsol+U single point, 3 runs (26 atoms, spin-polarised): from 35 s (36 k-points) to 1.9 min (192 k-points) on 4 vCPUs (Intel Xeon), summing to 3.4 min.", "PBEsol+U relaxation (26 atoms, 72 k-points, spin-polarised, 5 steps): 37 s on 4 vCPUs (AMD EPYC 9R45).", "PBEsol+U single point with band energies, 3 runs (26 atoms, 150 k-points, spin-polarised): from 60 s (bands at 19 k-points) to 2.1 min (bands at 160 k-points) on 4 vCPUs (Intel Xeon 6975P-C), summing to 4.5 min.", "PBEsol+U DFPT permittivity and Born charges with their ground state (26 atoms, 150 k-points, 600-point k-mesh for the field's response in a reduced basis, spin-polarised): 21 min on 32 vCPUs (Intel Xeon).", "phonopy, phonon spectrum and thermal properties from given force constants (13 atoms): 9 s on 4 vCPUs (AMD EPYC).", "phonopy, phonon density of states from given force constants (13 atoms): 5 s on 4 vCPUs (AMD EPYC).", "phonopy, phonon dispersion from given force constants (13 atoms): 2 s on 4 vCPUs (AMD EPYC).", "Together these used 69 vCPU-hours and 4.1 min of an H100."]}}